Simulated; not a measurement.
{"formula": "HfZrSbP", "space_group": "P-3m1", "property": "Mössbauer parameters", "of": {"nucleus": "121Sb"}, "method": {"name": "r²SCAN", "program": "dft", "known_error": "In our tests its isomer shifts missed 16 measured ones by 0.5 mm/s on average, and its quadrupole couplings missed 83 measured ones of various elements, three of them Sb's, by 10% in the median."}, "notes": ["The parameters are for atoms at rest. Velocities are for the γ ray of 37.13 keV. The coupling is eQVzz, for the ground level's tabulated quadrupole moment Q of −543 mb (Stone, IAEA, INDC(NDS)-0833, 2021).", "The isomer shift is against InSb, from the density at the nucleus by a straight line that is fitted to the measured shifts of 16 sites. In our tests that line put InSb itself at +0.47 mm/s, and not at zero. How well it ranks similar crystals hasn't been tested.", "Spin–orbit coupling is left out, which can move the gradients at and beside Hf and Sb. In our tests it moved some heavy elements' by next to nothing, and Bi's in Bi₂Se₃ by over half."], "values": {"sites": {"Sb": {"isomer_shift_mm_per_s": 1.45, "quadrupole_coupling_mm_per_s": 1.82, "Vzz_1e21_V_per_m2": -4.16, "asymmetry": 0, "Vzz_axis": "along c"}}}, "structure": {"cell": {"a": 3.824, "c": 13.212}, "sites": [["Hf", "2d", "1/3", "2/3", 0.1015], ["Zr", "2d", "1/3", "2/3", 0.3962], ["Sb", "2d", "1/3", "2/3", 0.753], ["P", "1a", 0, 0, 0], ["P", "1b", 0, 0, 0.5]], "relaxed_in": "r²SCAN", "starting_structure": "a calculated one from the Open Quantum Materials Database"}, "ground_state": {"method": "r²SCAN", "program": "dft", "energy_above_hull_meV_per_atom": 0, "magnetic_order": "none"}, "notes_on_the_results": {"notes": ["By Löwdin's projections, Sb's valence shell holds 1.52 s and 3.72 p electrons, of which the p orbital along the axis of Vzz holds 1.28 electrons, and the two across it 1.22 each on average. These counts move charge from anions to cations, so they compare only between sites with like neighbours, and to about 0.03 electron. In our tests an imbalance of under 0.2 electron followed the gradient poorly. In a few test crystals an s electron was worth about −19 mm/s of shift, and a p electron +1."]}, "run_times": {"this_property": ["r²SCAN single point with electric field gradients, 2 runs (8 atoms): 13 s (1,445 k-points) and 34 s (3,087 k-points) on 16 vCPUs (Intel Xeon).", "r²SCAN single point (8 atoms, 676 k-points): 50 s on 4 vCPUs (Intel Xeon).", "Together these used 16 vCPU-minutes."]}}